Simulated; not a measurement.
{"formula": "K2PaTaO6", "space_group": "P4mm", "property": "refractive index and optical absorption", "method": {"name": "r²SCAN by independent particles, moved to HSE06's gap, without excitons, local fields, phonons or spin–orbit coupling", "program": "dft", "known_error": "In our tests on 54 crystals with direct gaps over 1.2 eV, it missed the refractive index measured below the gap by 3% on average, while Abbe numbers were about a quarter too high, and absorption near the edge was often only half the measured."}, "notes": ["If p, d or f levels of Pa form a band edge, spin–orbit coupling mixes them, which can brighten a weak or forbidden transition, though not one that parity forbids, and can shrink the spread between polarisations. r²SCAN misplaces the f levels of Pa, so the transitions from or to them are unreliable.", "The onsets share the error of HSE06's gap. In our three tests on gaps that end in an empty f level, HSE06 without spin–orbit coupling lay 0 to 1.1 eV above the measured optical gap.", "The remaining notes are on the crystal's structure and ground state.", "Few compounds of Pa have been made, so a missing competing phase is likelier than usual.", "Where empty 5f levels set the gap, that in r²SCAN can be far narrower than a hybrid functional's, and we haven't tested it against measurement.", "With spin–orbit coupling a gap in r²SCAN is usually too narrow, so it needn't be nearer the real one than the gap without."], "values": {"refractive_index_at_long_wavelengths": 1.95, "electronic_permittivity": 3.8, "refractive_index_at_589_nm": 1.99, "refractive_index_at_589_nm_by_polarisation": {"across c": 1.99, "along c": 1.98}, "birefringence_at_long_wavelengths": 0.012, "birefringence_at_589_nm": 0.016, "abbe_number": 35, "onset_of_direct_absorption_at_1_per_μm_eV": 5.3, "onset_above_band_gap_eV": 0.36, "onset_of_direct_absorption_at_10_per_μm_eV": 5.45, "direct_absorption_at_589_nm_per_μm": 0, "efficiency_of_an_ideal_solar_cell_0.5_μm_thick_by_direct_absorption_percent": 0.0}, "structure": {"cell": {"a": 5.869, "c": 4.303}, "sites": [["K", "2c", 0.5, 0, 0], ["Pa", "1a", 0, 0, 0.4802], ["Ta", "1b", 0.5, 0.5, 0.5333], ["O", "1a", 0, 0, 0.979], ["O", "1b", 0.5, 0.5, 0.9596], ["O", "4d", 0.2625, 0.2625, 0.4723]], "relaxed_in": "r²SCAN", "starting_structure": "a calculated one from the Alexandria database"}, "ground_state": {"method": "r²SCAN", "program": "dft", "energy_above_hull_meV_per_atom": 18, "magnetic_order": "none"}, "notes_on_the_results": {"notes": ["Every transition is moved up by 1.43 eV, which makes the least direct gap 4.96 eV, as in HSE06. The band gap in HSE06 is 4.94 eV, and without phonons nothing is absorbed between the two.", "The transition across r²SCAN's least direct gap, at Z, is forbidden or nearly so: its Kane energy 2|p|²/m is under 0.01 eV. The first transition at that point whose mean Kane energy is 1 eV or more lies 2.11 eV higher.", "Direct absorption that is under 1 per μm, but can still matter in a thick piece, begins at the least direct gap of 4.96 eV.", "Some polarisation reaches 1 per μm at 5.29 eV, and at 5.43 eV all of them do, a spread of 0.14 eV. By axis, it is first reached at 5.29 eV across c and 5.43 eV along c.", "Up to 12 eV, the mean ε₂, smoothed by 0.1 eV, has peaks of 4.7 at 6.6 eV, 4.7 at 7.2 eV, 5.0 at 8.0 eV and 4.0 at 9.8 eV.", "Spin–orbit coupling, which is left out, narrows the band gap by 0.17 eV, but hardly changes the least direct one."]}, "run_times": {"this_property": ["HSE06 single point with band energies (10 atoms, 54 k-points, bands at 7 k-points): 57 s on 16 vCPUs (Intel Xeon).", "r²SCAN single point with independent-particle optics (10 atoms, 175 k-points, 89 bands, k·p interpolation between the k-points): 63 s on 4 vCPUs (Intel Xeon).", "r²SCAN single point with independent-particle optics (10 atoms, 175 k-points, 1 k-point for the optics, 36 empty bands): 18 s on 4 vCPUs (Intel Xeon).", "Together these used 21 vCPU-minutes."]}}